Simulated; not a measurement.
{"formula": "Zr2S3", "space_group": "R-3", "property": "electric field gradients and quadrupole couplings", "method": {"name": "r²SCAN", "program": "dft", "known_error": "In our tests on 74 crystals, 83 quadrupole couplings of various elements lay typically 10% from the measured ones, and within 25% four times in five, though small ones can be far off."}, "notes": ["The gradients are for atoms at rest. Vzz is the tensor's principal value of largest size. A coupling is the size of eQVzz/h, for the isotope's tabulated quadrupole moment Q (Stone, IAEA, INDC(NDS)-0833, 2021). A site's number counts its element's sites in the structure's order."], "caution": "Some of these results are doubtful; see the notes after them.", "structure": {"cell": {"a": 6.273, "c": 18.573}, "sites": [["Zr", "3a", 0, 0, 0], ["Zr", "3b", 0, 0, 0.5], ["Zr", "6c", 0, 0, 0.1685], ["S", "18f", 0.0019, 0.3376, 0.2504]], "relaxed_in": "r²SCAN", "starting_structure": "a guess, made by putting other elements into another crystal's structure, and relaxing or resizing it with learned potentials"}, "values": {"sites": {"Zr1": {"Vzz_1e21_V_per_m2": -10.8, "asymmetry": 0.0, "isotope": "91Zr", "quadrupole_coupling_size_MHz": 45.8, "highest_NQR_line_MHz": 13.7}, "Zr2": {"Vzz_1e21_V_per_m2": -3.68, "asymmetry": 0.0, "isotope": "91Zr", "quadrupole_coupling_size_MHz": 15.7, "highest_NQR_line_MHz": 4.7}, "Zr3": {"Vzz_1e21_V_per_m2": -6.03, "asymmetry": 0.0, "isotope": "91Zr", "quadrupole_coupling_size_MHz": 25.6, "highest_NQR_line_MHz": 7.69}, "S": {"Vzz_1e21_V_per_m2": -1.57, "asymmetry": 0.41, "Vzz_axis": "at right angles to c", "isotope": "33S", "quadrupole_coupling_size_MHz": 2.63, "highest_NQR_line_MHz": 1.35}}}, "ground_state": {"method": "r²SCAN", "program": "dft", "energy_above_hull_meV_per_atom": 46, "magnetic_order": "none"}, "notes_on_the_results": {"notes": ["By Löwdin's projections, S's p orbital along the axis of Vzz holds 1.58 electrons, and the two across it 1.55 each on average. These counts move charge from anions to cations, so they compare only between sites with like neighbours, and to about 0.03 electron. In our tests an imbalance of under 0.2 electron followed the gradient poorly.", "At Zr1, Zr2 and Zr3, a coarser mesh of k-points may change the gradient by up to a quarter, or by 0.04 × 10²¹ V/m² where it is small.", "The remaining notes are on the crystal's structure and ground state.", "The crystal lies 46 meV per atom above another structure of this formula, one built by analogy with a form of Zr₂Se₃, in space group C2/m."]}, "run_times": {"this_property": ["r²SCAN single point with electric field gradients, 2 runs (10 atoms): 11 s (10×10×10 k-mesh) and 16 s (1,960 k-points) on 16 vCPUs (AMD EPYC).", "r²SCAN single point (10 atoms, 448 k-points): 8 s on 16 vCPUs (AMD EPYC).", "Together these used 9.3 vCPU-minutes."]}}